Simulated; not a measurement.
{"formula": "CuCoCrF6", "space_group": "P-31c", "property": "electronic permittivity and Born charges", "method": {"name": "HSE06 perturbation theory, with the ions held, on the structure from r²SCAN+U (U = 2.3 eV on Co and 1 eV on Cr), in its magnetic order", "program": "dft", "known_error": "In our tests of HSE06 on 15 magnetic insulators, beside four in which it gave no value or didn't finish, the electronic permittivity was typically 6% from the measured one, and no crystal's mean error was much over 10%, except in two compounds of Eu, whose values were 20 and 51% too high."}, "notes": ["The indices and the reflectance, at normal incidence, hold well below the gap and above the vibrations, and the polarisability is by Clausius and Mossotti's relation. A single permittivity is a mean over directions, and the single index and the reflectance follow from the mean electronic permittivity. The principal indices are listed lowest first, and the birefringence is their spread.", "Tensors have x along a and y in the plane of a and b, and a Born tensor is that of the atom at its site's listed position, with a row for each direction of the field.", "The structure's stability wasn't tested in HSE06.", "The remaining notes are on the crystal's structure and ground state.", "In our tests on five chlorides and bromides, the gap in r²SCAN with a U was up to 1.5 eV too narrow. We have tested no fluoride, whose gap may be several eV too narrow.", "r²SCAN+U can choose the wrong magnetic order, or give one to a crystal that really has none."], "caution": "Some of these results are doubtful; see the notes after them.", "values": {"electronic_permittivity": 2.83, "refractive_index": 1.68, "principal_refractive_indices": [1.646, 1.701, 1.701], "birefringence": 0.056, "reflectance_below_the_gap": 0.065, "electronic_polarisability_Å3_per_formula_unit": 9.68, "electronic_permittivity_tensor": [[2.89, 0, 0], [0, 2.89, 0], [0, 0, 2.71]], "born_charges_e": [{"site": "Cu", "mean": 1.35, "tensor": [[1.33, 0.06, 0], [-0.06, 1.33, 0], [0, 0, 1.38]]}, {"site": "Co", "mean": 2.17, "tensor": [[2.39, 0, 0], [0, 2.39, 0], [0, 0, 1.73]]}, {"site": "Cr", "mean": 3.14, "tensor": [[3.4, 0, 0], [0, 3.4, 0], [0, 0, 2.62]]}, {"site": "F", "mean": -1.11, "tensor": [[-1.2, -0.28, 0.05], [-0.35, -1.17, -0.4], [0.01, -0.43, -0.96]]}]}, "structure": {"cell": {"a": 5.225, "c": 9.051}, "sites": [["Cu", "2b", 0, 0, 0], ["Co", "2c", "1/3", "2/3", 0.25], ["Cr", "2d", "2/3", "1/3", 0.25], ["F", "12i", 0.017, 0.3584, 0.6353]], "relaxed_in": "r²SCAN+U (U = 2.3 eV on Co and 1 eV on Cr)", "starting_structure": "a calculated one from the Alexandria database"}, "ground_state": {"method": "r²SCAN+U", "program": "dft", "energy_above_hull_meV_per_atom": 111, "magnetic_order": "ferromagnetic", "kind_of_order_is_decided_in_this_method": false}, "notes_on_the_results": {"notes": ["Where the gap without exact exchange is narrow or closed, as it is here, HSE06's electronic permittivity can be far off.", "The remaining notes are on the crystal's structure and ground state.", "The magnetic order is undecided, since the lowest states are too close to rank with confidence.", "The gap depends on the order: in r²SCAN+U and on the same k-points, another state, with opposed spins and no net moment, has a gap that is 0.09 eV wider."]}, "run_times": {"this_property": ["HSE06 single point (18 atoms, 48 k-points, spin-polarised): 3.1 min on 16 vCPUs (Intel Xeon).", "HSE06 DFPT permittivity and Born charges with their ground state (18 atoms, 48 k-points, further k-points of its own for the field's response, spin-polarised): 11 min on 32 vCPUs (Intel Xeon).", "Together these used 6.7 vCPU-hours."]}}